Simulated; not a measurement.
{"step": "OSiO* → SiO* + O*", "face": "Ir(211)", "about": "Part of a survey of atoms and small clusters of C, B, Si and P, some with N or O, which a precursor or co-reactant might leave in the thermal atomic layer deposition of Ir on itself. The slab was cut from the crystal at rev-vdW-DF2's lattice (a = 3.859 Å), and is 8.5 Å thick, with its lowest 50% of atoms held. It has (111) terraces three atoms wide, between (100) steps. In rev-vdW-DF2's tests of this slab with Cl, CO and an adatom, a finer k-mesh than the energies' moved an energy of adsorption by up to 0.008 eV (0.4%), a wider cell (where the site was the same) by 0.009 eV (0.5%), and more held layers by 0.02 eV (1.2%), where the percentages are of those energies' mean size.", "method": "Plane-wave PAW DFT in our DFT code. rev-vdW-DF2 made the structures and vibrations, from starts that learned potentials proposed, and r²SCAN+rVV10, optB88-vdW and RPBE are single points on those structures. optB88-vdW is close kin to rev-vdW-DF2, so their agreement shows little, and RPBE has no dispersion, so it binds large fragments too weakly. A star marks what is adsorbed. Each fragment is alone in its cell on a clean face, where a film that grows is crowded and rough. Energies are electronic, with no zero-point energy unless they say so. The slab is Ir72, with its lowest 36 atoms held, in a cell of 1.09 nm² by 22.5 Å, with a dipole correction. Its k-mesh is 2×2 shifted for structures and 3×3 shifted for energies, which are extrapolated from a Gaussian smearing of 0.2 eV. Each energy had a search for lower electronic states. rev-vdW-DF2's also tested for a magnet, and the other methods have spin only where it found one. Wavenumbers are with the slab held still, so by the reduced mass the stretch of a bond to one of its atoms is too low, by up to about half where that atom is much the lighter. Reactants and products are each at their lowest found, and apart, from runs that aren't among those timed here. Atoms count as bonded within 1.22 times the sum of their covalent radii plus 0.1 Å, and hollows of different stacking aren't told apart.", "search": "The learned potential PET-MAD began 18 scans and 40 guesses with the bonds half made, and refined the lowest, which it also tried at 24 other places. Another learned potential climbed from 32 copies of the lowest tops. DFT tried 2 of the lowest paths, and a lower one may exist. Moves between sites and conformers are taken to be faster than the step. One calculator jumped between all these structures, which is the likely cause of any warning on its trajectory's energy.", "known_errors": ["Against 15 barriers of small molecules on Ru, Rh, Ir and NiAl, derived from measurements (three are those of functionals that match molecular beams, one of them RPBE), the mean absolute error was 0.41 eV (46% of the mean size) in rev-vdW-DF2, 0.50 (55%) in r²SCAN+rVV10, 0.35 (39%) in optB88-vdW and 0.16 (18%) in RPBE. On average rev-vdW-DF2 put the 7 from the gas 0.56 eV (77%) too low, the 5 splittings on the surface 0.29 eV (31%) too low and the 3 recombinations 0.28 eV (22%) too high. In rev-vdW-DF2, 29 differences between them of over 0.2 eV (0.87 on average) were 58% off, and 86% had the right sign. So rev-vdW-DF2 missed our pass mark (0.2 eV and 25%, with differences under 50% off and 85% right in sign). RPBE met it. Trends between faces are barely tested. No measured case had a halogen, a precursor or a large ligand, or was on Mo or a silicide.", "No measured case had B, Si, P, a bare cluster or a C–C scission, and the error in an energy of formation grows with each atom.", "A random 162 steps were searched again on PET-MAD alone, about three times as hard and from another seed. In rev-vdW-DF2 its top was over 0.1 eV lower (about 14% of a typical barrier) in 24, and that much higher in 11. Only 10 of the lower ones were converged saddles that lead to the products, and those were at most 0.5 eV lower.", "As a test of the program alone, VASP made r²SCAN+rVV10 single points on the same structures for 1099 steps of smaller fragments without spin. Its barriers differed from our DFT code's by a mean 0.004 eV (0.6% of their mean size), and by at most 0.03."], "outcome": "The top is a saddle that was converged on DFT's forces, with a negative curvature along its mode. DFT relaxations from its two sides gave the structures before and after it. Those could stop at 0.05 eV/Å, so either may be a shelf and no true minimum.", "top_above_the_reactants_eV": {"rev-vdW-DF2": 1.33, "r²SCAN+rVV10": 1.53, "optB88-vdW": 1.37, "RPBE": 1.23, "range": "0.30 eV, 22% of their mean size (0.20 eV without RPBE)"}, "reaction_energy_eV": {"rev-vdW-DF2": -0.17, "r²SCAN+rVV10": -0.11, "optB88-vdW": -0.12, "RPBE": -0.26, "range": "0.15 eV, 91% of their mean size (0.06 eV without RPBE)", "signs": "agree"}, "rates": {"about": "By transition-state theory, at kT/h over the highest in free energy of the top and the two sides, with no tunnelling, diffusion or count of equivalent paths. Where two fragments meet, a constant is per site, and is to be multiplied by both coverages. The adsorbate's atoms vibrate harmonically on a rigid slab, with imaginary modes and those under 50 cm⁻¹ raised to that, which understates the entropy of what is loosely bound.", "°C": [200, 300, 400], "forward": {"rev-vdW-DF2_zero_point_change_to_the_top_eV": -0.04, "rev-vdW-DF2_prefactor_over_the_top_at_300_°C_per_s": "9.5e+12", "log10_rate_constant_per_s": {"rev-vdW-DF2": [-0.8, 1.6, 3.3], "r²SCAN+rVV10": [-2.9, -0.1, 1.9], "optB88-vdW": [-1.2, 1.3, 3.1], "RPBE": [0.3, 2.6, 4.1], "range": [3.2, 2.7, 2.2], "range_without_RPBE": [2.1, 1.7, 1.4]}}, "backward": {"rev-vdW-DF2_zero_point_change_to_the_top_eV": -0.02, "rev-vdW-DF2_prefactor_over_the_top_at_300_°C_per_s": "6.8e+12", "log10_rate_constant_per_s": {"rev-vdW-DF2": [-3.0, -0.2, 1.8], "r²SCAN+rVV10": [-4.4, -1.4, 0.8], "optB88-vdW": [-2.8, 0.0, 1.9], "RPBE": [-2.8, 0.0, 1.9], "range": [1.6, 1.4, 1.1], "range_without_RPBE": [1.6, 1.4, 1.1]}}}, "in_rev-vdW-DF2": {"apart": {"OSiO*": "O to 2 Ir; Si to 5 Ir; O to 1 Ir", "O*": "O to 2 Ir", "SiO*": "O to 1 Ir; Si to 5 Ir"}, "along_the_path": {"before": {"eV_against_the_top_on_the_structures_mesh": -1.3, "parting_O1–Si2_Å": 1.67, "bonded": "O to 2 Ir; Si to 5 Ir; O to 1 Ir"}, "top": {"eV_against_the_top_on_the_structures_mesh": 0.0, "parting_O1–Si2_Å": 2.49, "bonded": "O to 2 Ir; Si to 5 Ir; O to 1 Ir"}, "after": {"eV_against_the_top_on_the_structures_mesh": -0.41, "parting_O1–Si2_Å": 3.26, "bonded": "O to 3 Ir; Si to 5 Ir; O to 1 Ir"}}, "at_the_top": {"bonds_to_the_slab_Å": {"O1–Ir(s)": [2.0, 2.01], "Si2–Ir(s)": [2.39, 2.4, 2.53, 2.54, 2.69], "O3–Ir(s)": [2.24]}, "own_bonds_Å": {"Si2–O3": 1.61}, "bader_charge_e": -0.16, "bader_charges_e": {"O1": -0.76, "Si2": 1.88, "O3": -1.28}, "work_function_eV": {"clean": 5.53, "with_it": 5.93}, "d_band_centre_of_the_bonded_atoms_when_clean_eV": -2.1, "largest_move_of_a_slab_atom_Å": 0.14, "wavenumbers_cm-1": "179i 170 196 208 252 306 326 524 927", "structure_Å": "O1 0.00 0.00 1.57; Si2 1.42 1.76 0.52; O3 2.29 2.82 1.36; Ir(s) -0.96 1.02 0.13; Ir(s) 1.18 -0.74 0.13; Ir(s) 0.44 2.80 -1.40; Ir(s) 2.64 1.00 -1.39; Ir(s) 2.97 3.65 -0.60"}}, "run_times": ["a search for a fragment's poses with the learned potential PET-MAD (75 atoms): 421 s on 16 vCPUs (AMD EPYC).", "a search for a step's saddles with the learned potential PET-MAD (75 atoms): 317 s on 16 vCPUs (AMD EPYC).", "rev-vdW-DF2 search for a saddle and its ends in our DFT code, with the learned potential PET-MAD choosing the steps (75 atoms): 501 s on 16 vCPUs (AMD EPYC).", "rev-vdW-DF2 relaxation of a slab in our DFT code (72 atoms): 37 s on 16 vCPUs (AMD EPYC).", "rev-vdW-DF2 single point on a slab in our DFT code, with a search for lower electronic states, 3 runs (72 to 75 atoms): 26 to 301 s each on 16 vCPUs (AMD EPYC).", "r²SCAN+rVV10 single point on a slab in our DFT code, with a search for lower electronic states, 2 runs (72 to 75 atoms): 165 to 227 s each on 16 vCPUs (AMD EPYC, Intel Xeon).", "optB88-vdW single point on a slab in our DFT code, with a search for lower electronic states, 2 runs (72 to 75 atoms): 40 to 47 s each on 16 vCPUs (AMD EPYC).", "RPBE single point on a slab in our DFT code, with a search for lower electronic states, 2 runs (72 to 75 atoms): 36 to 47 s each on 16 vCPUs (AMD EPYC).", "searches for saddles and their ends with a learned potential, and not DFT (75 atoms): 17 s on one shared H100.", "rev-vdW-DF2 force constants of an adsorbate by finite differences in our DFT code (75 atoms): 307 s on 16 vCPUs (AMD EPYC)."]}